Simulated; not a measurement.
{"formula": "K3Na2TlBr6", "space_group": "C2/m", "property": "Bader charges", "method": {"name": "r²SCAN+rVV10, with Bader's analysis of the density", "program": "our DFT code", "known_error": "In our tests on over 100 crystals, our DFT code's and VASP's mean charges of an element differed by 0.01 e in the median, and by about 0.3 e at most, in perchlorates, where our DFT code's match a calculation with all the electrons."}, "notes": ["Sites are numbered by element in the order of the structure's list, and are given only where an element's atoms differ by 0.05 e or more.", "A Bader charge is not an oxidation state: in a salt it's usually smaller, and in an alloy it also counts how the atoms share the space.", "Our own script averages the atoms' charges, and gives any maximum of the density on a bond between two like atoms of a non-metal or metalloid to those atoms.", "The values leave out spin–orbit coupling.", "The remaining notes are on the crystal's structure and ground state.", "Without spin–orbit coupling, the gap in r²SCAN+rVV10 of a halide of Tl or Pb is typically about 10% too narrow.", "With spin–orbit coupling a gap in r²SCAN+rVV10 is usually too narrow, so it needn't be nearer the real one than the gap without."], "structure": {"cell": {"a": 19.481, "b": 4.481, "c": 9.043, "beta": 102.61}, "sites": [["K", "2a", 0, 0, 0], ["K", "4i", 0.3381, 0, 0.6651], ["Na", "4i", 0.3287, 0, 0.1581], ["Tl", "2c", 0, 0, 0.5], ["Br", "4i", 0.1705, 0, 0.6075], ["Br", "4i", 0.1717, 0, 0.0728], ["Br", "4i", 0.4888, 0, 0.2383]], "relaxed_in": "r²SCAN+rVV10", "starting_structure": "a calculated one from the Alexandria database"}, "values": {"mean_charges_e": {"K": 0.83, "Na": 0.88, "Tl": 0.64, "Br": -0.82}, "charges_of_unlike_sites_e": {"Br1": -0.82, "Br2": -0.86, "Br3": -0.78}, "mean_basin_volumes_Å3": {"K": 21.6, "Na": 10.3, "Tl": 31.7, "Br": 44.7}}, "ground_state": {"method": "r²SCAN+rVV10", "program": "our DFT code", "energy_above_hull_meV_per_atom": 26, "magnetic_order": "none"}, "run_times": {"this_property": ["Our DFT code, r²SCAN+rVV10 single point with Bader charges (12 atoms, 108 k-points): 11 s on 16 vCPUs (Intel Xeon)."]}}